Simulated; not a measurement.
{"formula": "LaMo2O7F", "space_group": "P2/c", "property": "electronic permittivity and Born charges", "method": {"name": "HSE06 perturbation theory, with the ions held, on the structure from r²SCAN", "program": "dft", "known_error": "In our tests of HSE06 on 19 crystals without moments, the electronic permittivity was typically 2% from the measured one, and at worst 35% too low."}, "notes": ["The indices and the reflectance, at normal incidence, hold well below the gap and above the vibrations, and the polarisability is by Clausius and Mossotti's relation. A single permittivity is a mean over directions, and the single index and the reflectance follow from the mean electronic permittivity. The principal indices are listed lowest first, and the birefringence is their spread.", "Tensors have x along a and y in the plane of a and b, and a Born tensor is that of the atom at its site's listed position, with a row for each direction of the field. An element's sites are numbered in the structure's order.", "The structure's stability wasn't tested in HSE06.", "The remaining notes are on the crystal's structure and ground state.", "In a wide-gap oxide of Ti, V, Nb, Ta, Mo or W, the gap in r²SCAN is typically 0 to 15% below the measured edge of absorption, by our tests."], "structure": {"cell": {"a": 4.573, "b": 6.913, "c": 11.458, "beta": 90.78}, "sites": [["La", "2e", 0, 0.1849, 0.25], ["Mo", "4g", 0.1067, 0.3465, 0.5965], ["O", "2e", 0, 0.5562, 0.25], ["O", "4g", 0.0033, 0.3578, 0.4375], ["O", "4g", 0.0199, 0.106, 0.6252], ["O", "4g", 0.4774, 0.3561, 0.6002], ["F", "2f", 0.5, 0.1943, 0.25]], "relaxed_in": "r²SCAN", "starting_structure": "a guess, made by putting other elements into another crystal's structure, and relaxing or resizing it with learned potentials"}, "values": {"electronic_permittivity": 3.33, "refractive_index": 1.82, "principal_refractive_indices": [1.722, 1.809, 1.935], "birefringence": 0.214, "reflectance_below_the_gap": 0.085, "electronic_polarisability_Å3_per_formula_unit": 18.9, "electronic_permittivity_tensor": [[2.96, 0, -0.02], [0, 3.27, 0], [-0.02, 0, 3.75]], "born_charges_e": [{"site": "La", "mean": 4.7, "tensor": [[4.03, 0, -0.03], [0, 5.52, 0], [-0.07, 0, 4.55]]}, {"site": "Mo", "mean": 5.2, "tensor": [[4.3, 0.16, -0.08], [0.35, 4.48, -0.42], [-0.11, -0.91, 6.83]]}, {"site": "O1", "mean": -2.64, "tensor": [[-1.01, 0, 0.78], [0, -1.69, 0], [1.27, 0, -5.21]]}, {"site": "O2", "mean": -2.35, "tensor": [[-0.86, 0.22, -0.45], [0.34, -2.05, -0.01], [-0.79, 0.42, -4.14]]}, {"site": "O3", "mean": -1.86, "tensor": [[-0.72, -0.58, 0.2], [-0.62, -3.49, 0.87], [0.32, 1.11, -1.38]]}, {"site": "O4", "mean": -1.29, "tensor": [[-2.83, -0.13, -0.02], [-0.28, -0.43, -0.03], [-0.02, 0.03, -0.62]]}, {"site": "F", "mean": -1.45, "tensor": [[-2.79, 0, -0.02], [0, -0.83, 0], [-0.01, 0, -0.73]]}]}, "ground_state": {"method": "r²SCAN", "program": "dft", "energy_above_hull_meV_per_atom": 30, "magnetic_order": "none"}, "run_times": {"this_property": ["HSE06 single point (22 atoms, 8 k-points): 19 s on 16 vCPUs (Intel Xeon).", "HSE06 DFPT permittivity and Born charges with their ground state (22 atoms, 8 k-points, further k-points of its own for the field's response): 80 s on 16 vCPUs (Intel Xeon).", "Together these used 26 vCPU-minutes."]}}